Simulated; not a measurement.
{"formula": "Y5Sn3", "space_group": "P6_3/mcm", "property": "relaxed structure and ground state", "method": {"name": "RPBE", "program": "dft", "in_general": "The crystal is relaxed with density functional theory in a plane-wave PAW code, using RPBE, a GGA functional, with spin. DFT starts from a learned potential's guess (PET-MAD or PET-OMat) where that lies near the starting structure, and from the starting structure too where the guess goes far. A few collinear magnetic orders are tried wherever a moment survives, and the relaxation keeps the starting symmetry unless such an order lowers it. All this is at 0 K, for perfectly ordered crystals, without zero-point energy, spin–orbit coupling, a Hubbard U or long-range dispersion forces."}, "structure": {"cell": {"a": 9.052, "c": 6.65}, "sites": [["Y", "4d", "1/3", "2/3", 0], ["Y", "6g", 0.2394, 0, 0.25], ["Sn", "6g", 0.6052, 0, 0.25]], "relaxed_in": "RPBE", "starting_structure": "a measured one from the Crystallography Open Database", "before_relaxation": {"space_group": "P6_3/mcm", "cell": {"a": 8.902, "c": 6.536}, "sites": [["Y", "4d", "1/3", "2/3", 0], ["Y", "6g", 0.25, 0, 0.25], ["Sn", "6g", 0.61, 0, 0.25]]}}, "values": {"volume_Å3_per_atom": 29.49, "density_g_per_cm3": 5.64, "formation_energy_eV_per_atom": -0.745, "band_gap_eV": 0.0, "magnetic_order": "none"}, "measured": ["Measured at an unlisted temperature: a = 8.902 Å and c = 6.536 Å (Acta Chemica Scandinavica 18, 2394, 1964; COD 1527516). The relaxed volume is 5.2% larger. In the measured cell, the relaxed fractional coordinates put every atom within 0.10 Å of its measured place."], "notes_on_the_results": {"notes": ["Relaxed Y₅Sn₃: space group P6_3/mcm, 16 atoms in the primitive cell, 29.49 Å³ per atom, 5.64 g/cm³", "Neighbours: Y1 has 6 Sn at 3.24 Å and 8 Y (2 at 3.32 and 6 at 3.89 Å). Y2 has 5 Sn (2 at 3.12, 1 at 3.31 and 2 at 3.61 Å) and 10 Y (2 at 3.75, 4 at 3.89 and 4 at 3.97 Å). Sn has 9 Y at 3.12 to 3.61 Å. The shortest Sn–Sn distance is 3.83 Å.", "Formation energy: −0.745 eV per atom, from hcp Y (space group P6_3/mmc) and grey Sn (space group Fd-3m).", "Magnetism: no moments. No lower state came from starting with parallel or opposed spins.", "Band gap (RPBE): none, so it is a metal. The density of states at the Fermi level, averaged over about 0.1 eV, is 0.60 per eV per atom."]}, "run_times": {"this_calculation": ["RPBE single point, 11 runs (16 atoms): from 8 s (96 k-points, light settings) to 45 s (96 k-points, spin-polarised, light settings) on 4 vCPUs (AMD EPYC), summing to 3.9 min.", "RPBE single point (16 atoms, 96 k-points, spin-polarised, light settings): 13 s on 16 vCPUs (AMD EPYC).", "RPBE relaxation (16 atoms, 150 k-points, 5 steps): 10 s on 16 vCPUs (AMD EPYC).", "RPBE single point with band energies (16 atoms, 150 k-points, bands at 68 k-points): 10 s on 16 vCPUs (AMD EPYC).", "Together these used 24 vCPU-minutes."]}}